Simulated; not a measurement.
{"formula": "BiIrO4", "space_group": "C2/c", "property": "phonon spectrum", "method": {"name": "harmonic phonons by finite displacements in r²SCAN", "program": "The DFT code for the forces and phonopy 4.13 for the dynamical matrices, with our own scripts for the force constants, their interpolation and the sums", "known_error": "In our tests on crystals that r²SCAN makes magnetic metals, the highest optical frequency at Γ, without any longitudinal shift, was typically 4% from the measured one and at worst 19% (12 crystals), but it gave a stable ferromagnet (hcp Co) a large imaginary mode in two programs. Those tests had phonopy's usual interpolation, and not this one, which hasn't been tested against measurement. It's least sure for the softest sound waves, which it can make too stiff or too soft, and so for the displacements, above all in layers, chains or molecules."}, "notes": ["The force constants are from frozen waves at 6 distinct wavevectors, on a superlattice that is at least 9 Å across.", "Its magnetic state has less symmetry than its space group, as has any distortion that comes with it, which can split modes, and where it makes two kinds of one named point, the softer is listed.", "The electrons are smeared by 0.15 eV, which weakens any anomaly that comes from the Fermi surface.", "On a superlattice under 10 Å across the displacements may be off by 5% or more, since it has few of the long waves on which they rest.", "The sums over the modes are given whether or not the crystal survives to each temperature, and leave out anharmonicity, thermal expansion, the electrons' part and the spins' part.", "The k-points can move a metal's low modes far: in our tests a denser mesh raised one by half in one metal, and made a large imaginary one real in another.", "The spectrum is that of this magnetic state, and weak moments that the real metal lacks could hide an instability.", "An instability that the Fermi surface causes between the calculated wavevectors could be missed, as could a weak one to a uniform strain.", "The Debye temperature is that of a Debye spectrum with the same mean frequency, and can lie far from the usual one, which rests on the sound waves.", "Wavevectors q are in the reciprocal axes of the conventional cell.", "The vibrations are calculated without spin–orbit coupling, which can shift them with such heavy atoms.", "The remaining notes are on the crystal's structure and ground state.", "Without a U, r²SCAN can turn an insulating oxide or halide with moments into a metal.", "The magnetic orders were compared without spin–orbit coupling, which is strong on Ir, and can change which is lowest.", "r²SCAN can give a metal moments that are too large, or that the real one lacks, and can choose the wrong order."], "caution": "Some of these results are doubtful; see the notes after them.", "values": {"has_imaginary_modes": false, "highest_frequency_cm-1": 743, "optical_frequencies_at_gamma_cm-1": [57, 77, 120, 132, 137, 141, 158, 193, 194, 199, 224, 249, 257, 295, 303, 341, 351, 377, 381, 393, 408, 432, 457, 465, 539, 559, 592, 602, 603, 623, 634, 699, 730], "frequencies_at_zone_boundary_cm-1": {"q = (1, 0, 0)": [37, 38, 73, 80, 93, 102, 112, 121, 124, 161, 179, 193, 227, 229, 263, 269, 287, 291, 293, 329, 342, 395, 400, 402, 456, 508, 515, 517, 549, 584, 594, 596, 632, 673, 678, 743], "q = (1/2, 1/2, 1/2)": [49, 54, 63, 82, 109, 124, 125, 146, 164, 181, 192, 194, 204, 242, 252, 260, 262, 299, 345, 354, 365, 377, 422, 429, 438, 481, 483, 522, 555, 570, 591, 605, 623, 650, 699, 705], "q = (0, 0, 1/2)": [55, 56, 83, 83, 121, 125, 132, 132, 158, 159, 174, 176, 214, 217, 278, 286, 295, 299, 337, 338, 375, 387, 410, 414, 442, 442, 508, 510, 562, 573, 596, 600, 631, 643, 697, 702], "q = (1/2, 1/2, 0)": [62, 63, 70, 100, 103, 120, 129, 138, 150, 154, 176, 197, 214, 216, 266, 269, 279, 292, 310, 316, 364, 383, 396, 416, 437, 466, 511, 526, 565, 587, 601, 625, 633, 652, 654, 728], "q = (1, 0, 1/2)": [74, 75, 82, 82, 102, 104, 128, 128, 160, 161, 190, 191, 222, 223, 266, 269, 304, 306, 326, 328, 366, 389, 397, 401, 454, 456, 516, 517, 561, 563, 597, 624, 640, 643, 705, 706]}, "dispersion_cm-1": {"(ζ, 0, 0)": {"ζ = 0": [0, 0, 0, 57, 77, 120, 132, 137, 141, 158, 193, 194, 199, 224, 249, 257, 295, 303, 341, 351, 377, 381, 393, 408, 432, 457, 465, 539, 559, 592, 602, 603, 623, 634, 699, 730], "ζ = 1/2*": [28, 29, 63, 64, 72, 110, 127, 128, 142, 155, 187, 195, 224, 227, 230, 282, 289, 291, 323, 341, 358, 392, 394, 403, 437, 484, 489, 534, 557, 588, 596, 599, 630, 644, 694, 736], "ζ = 1": [37, 38, 73, 80, 93, 102, 112, 121, 124, 161, 179, 193, 227, 229, 263, 269, 287, 291, 293, 329, 342, 395, 400, 402, 456, 508, 515, 517, 549, 584, 594, 596, 632, 673, 678, 743]}, "(0, ζ, 0)": {"ζ = 0": [0, 0, 0, 57, 77, 120, 132, 137, 141, 158, 193, 194, 199, 224, 249, 257, 295, 303, 341, 351, 377, 381, 393, 408, 432, 457, 465, 539, 559, 592, 602, 603, 623, 634, 699, 730], "ζ = 1/2*": [58, 69, 76, 87, 115, 121, 123, 140, 149, 153, 185, 189, 198, 241, 262, 269, 274, 300, 301, 319, 368, 389, 394, 411, 432, 476, 495, 538, 563, 586, 601, 620, 643, 647, 653, 728], "ζ = 1": [37, 38, 73, 80, 93, 102, 112, 121, 124, 161, 179, 193, 227, 229, 263, 269, 287, 291, 293, 329, 342, 395, 400, 402, 456, 508, 515, 517, 549, 584, 594, 596, 632, 673, 678, 743]}, "(0, 0, ζ)": {"ζ = 0": [0, 0, 0, 57, 77, 120, 132, 137, 141, 158, 193, 194, 199, 224, 249, 257, 295, 303, 341, 351, 377, 381, 393, 408, 432, 457, 465, 539, 559, 592, 602, 603, 623, 634, 699, 730], "ζ = 1/4*": [35, 46, 60, 64, 105, 124, 127, 131, 142, 172, 177, 199, 216, 223, 232, 279, 301, 313, 334, 341, 375, 383, 404, 411, 438, 456, 471, 531, 564, 578, 595, 606, 628, 638, 694, 719], "ζ = 1/2": [55, 56, 83, 83, 121, 125, 132, 132, 158, 159, 174, 176, 214, 217, 278, 286, 295, 299, 337, 338, 375, 387, 410, 414, 442, 442, 508, 510, 562, 573, 596, 600, 631, 643, 697, 702]}}, "density_of_states": {"bin_width_cm-1": 40, "percent_of_modes": [1, 9, 7, 9, 9, 5, 6, 7, 4, 6, 6, 3, 4, 4, 6, 6, 3, 3, 2]}, "mean_frequency_cm-1": 338, "mean_frequency_by_element_cm-1": {"Bi": 103, "Ir": 198, "O": 432}, "debye_temperature_of_the_mean_frequency_K": 649, "widest_gap_cm-1": 9, "branch_groups": [{"branches": 28, "range_cm-1": [0, 540], "kinetic_energy_percent": {"O": 58, "Bi": 21, "Ir": 21}}, {"branches": 8, "range_cm-1": [549, 743], "kinetic_energy_percent": {"O": 98}}], "zero_point_energy_meV_per_atom": 62.9, "vibrational_free_energy_meV_per_atom": {"50 K": 63, "100 K": 60, "200 K": 49, "298 K": 31, "600 K": -63, "1000 K": -243}, "vibrational_entropy_J_per_K_mol_atoms": {"50 K": 2.1, "100 K": 6.4, "200 K": 14.7, "298 K": 21.8, "600 K": 36.9, "1000 K": 49.1}, "isochoric_heat_capacity_J_per_K_mol_atoms": {"50 K": 3.9, "100 K": 8.7, "200 K": 15.7, "298 K": 19.4, "600 K": 23.2, "1000 K": 24.3}, "isochoric_specific_heat_at_298_K_J_per_g_K": 0.251, "mean_on_site_force_constant_N_per_m": {"Bi": 177, "Ir": 604, "O": 202}, "rms_displacement_along_one_axis_at_298_K_Å": {"Bi": 0.081, "Ir": 0.053, "O": 0.083}, "rms_displacement_along_one_axis_at_0_K_Å": {"Bi": 0.032, "Ir": 0.025, "O": 0.056}, "rms_displacement_by_axis_at_298_K_Å": {"Bi": {"a": 0.086, "b": 0.069, "c": 0.08}, "Ir": {"a": 0.053, "b": 0.054, "c": 0.051}, "O": {"a": 0.08, "b": 0.087, "c": 0.079}}}, "structure": {"cell": {"a": 11.894, "b": 4.845, "c": 5.355, "beta": 106.62}, "sites": [["Bi", "4e", 0, 0.2502, 0.25], ["Ir", "4c", 0.25, 0.25, 0], ["O", "8f", 0.0962, 0.4065, 0.9656], ["O", "8f", 0.1874, 0.05, 0.6735]], "relaxed_in": "r²SCAN", "starting_structure": "a calculated one from the Open Quantum Materials Database"}, "ground_state": {"method": "r²SCAN", "program": "dft", "energy_above_hull_meV_per_atom": 7, "magnetic_order": "antiferromagnetic"}, "notes_on_the_results": {"notes": ["For the interpolation, each force constant is shared among its pair's periodic images, with weights that fall as the seventh power of their distance, and the shares are then adjusted to meet Born and Huang's conditions of rotational invariance and zero stress. That leaves the modes at the superlattice's own wavevectors as they were calculated.", "The zone's boundary is listed only where a wave doubles the cell. The softest mode there has 89% of its kinetic energy on Bi, and moves the atoms mostly along c. Bi moves furthest.", "It's calculated as a metal, without LO–TO splitting, so if the real crystal has a gap, the top of each band of modes may be too low.", "The forces are those of its calculated antiferromagnetic order at 0 K.", "The dispersion's lines are in the reciprocal axes of the conventional cell, and run from Γ up to the wave that doubles the primitive cell. A point with * is interpolated, which is least sure for the lowest branches, and can make a real mode imaginary, or an imaginary one real. On a superlattice under 10 Å across, a low mode with * can be off by half or more, as one was in our test of HfVGe."]}, "run_times": {"this_property": ["r²SCAN single point, 167 runs (spin-polarised): from 84 s (24 atoms, 240 k-points) to 6.0 min (48 atoms, 120 k-points) on 16 vCPUs (AMD EPYC), summing to 7.9 h.", "phonopy, phonon spectrum and thermal properties from given force constants (12 atoms): 2 s on 4 vCPUs (Intel Xeon).", "phonopy, phonon spectrum and thermal properties from given force constants (12 atoms): 5 s on 1 vCPU (Intel Xeon).", "phonopy, phonon density of states from given force constants (12 atoms): 2 s on 1 vCPU (Intel Xeon).", "phonopy, phonon dispersion from given force constants (12 atoms): 1 s on 1 vCPU (Intel Xeon).", "Together these used 127 vCPU-hours."]}}